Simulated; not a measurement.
{"material": "amorphous SiO₂/largely crystalline HfO₂ with an oxide layer of 75% Ac and 25% Pm", "family": "dipole layers between amorphous silica and largely crystalline hafnia", "design": {"dopant": "Ac", "codopant": "Pm", "share": 25}, "added_cations_1e14_per_cm2": {"Ac": 5.44, "Pm": 1.81}, "method": "Learned potentials made this structure. NEP89 quenched the two films, and PET-MAD relaxed them, and then, with every mass set to 25 u, melted the middle of the stack at 5000 K, held it at 3200 K for 4.5 ps, cooled it to 1400 K in 9 ps and then to 100 K, and relaxed it. r²SCAN in our DFT code at 500 eV (PAW, Γ point, dipole correction) then relaxed it for up to 12 steps, towards 0.12 eV/Å. Atoms tagged 0 stayed where the potentials put them, and those tagged 2 moved as one body. The undoped stacks' and crystalline oxides' values were calculated beforehand in our DFT code, with the same PAW files. A threshold shift is the vacuum step of a blank, which is the same stack with a layer of HfO₂, less this stack's. The learned potential is poor for open 4f shells, so it melted La in place of Pm, and only the DFT relaxation tells the two apart. There Pm is trivalent, with its 4f electrons held in the core, so their levels are left out of the gap.", "check_against_measurements": "This method missed its check: for six elements, differences between mean shifts were 0.32 V off, where 0.25 was allowed and predicting no change gives 0.44. That supports a large change's direction, and not its size. The other quantities are unchecked. No measured shift was compared for Ac. No measured shift was compared for Pm.", "limits": "There is no silicon channel, gate metal or fixed charge, and the layer was put at the interface by hand. The potentials have no explicit long-range electrostatics. PET-MAD's energies favour large dipoles more than r²SCAN's do, so it probably exaggerates differences between layers. The slab's free faces can set its gap. The melt's height is fixed by an assumed volume for each oxide, which the added thickness mostly repeats.", "note": "This is one small glass. Its step scatters from glass to glass by 0.6 to 1.2 V, depending on the layer, so only the mean of many is a prediction. A state's shares are as our DFT code divides it among the atoms, and another division would give other shares.", "caution": "Some of these results are doubtful; see the notes after them.", "zero_of_the_shifts": "The blank only adds HfO₂ to HfO₂, which should shift nothing, yet its vacuum step lies 0.26 ± 0.05 V from that of the stack with no layer, for an unknown cause. So the zero of these shifts is unsure by about that much, and those from the blank were mostly more negative than the measured ones.", "threshold_shift_of_all_cells_V": {"mean": -0.536, "standard_error": 0.059, "cells": 127, "mean_from_the_stack_with_no_layer": -0.267}, "r2SCAN": {"vacuum_step_hafnia_less_silica_eV": -1.135, "slab_gap_eV": 3.887, "highest_filled_state_shares": {"O": 0.96, "Si": 0.01, "Hf": 0.01, "Ac": 0.02, "Pm": 0.0}, "lowest_empty_state_shares": {"O": 0.56, "Si": 0.03, "Hf": 0.07, "Ac": 0.08, "Pm": 0.27}, "threshold_shift_V": -0.155, "largest_force_left_eV_per_angstrom": 0.281, "dopants": {"Ac": {"effective_coordination_number": 5.71, "oxygen_bond_angstrom": 2.555, "share_of_its_oxygens_on_Si": 0.38, "share_of_its_oxygens_on_Hf": 0.66}, "Pm": {"effective_coordination_number": 4.89, "oxygen_bond_angstrom": 2.365, "share_of_its_oxygens_on_Si": 0.36, "share_of_its_oxygens_on_Hf": 0.73}}, "Si_O_Si_bridges": 43, "oxygens_on_one_Si": 10, "O_O_bonds": 0}, "structure_from_the_learned_potentials": {"cell_angstrom": [10.5, 10.5, 30.0], "elements": "O Si O Si O O O Si Si Si Si O O O O O O O Si O O O O O O O O Si Si O O O Si Si Si Si O O O O O Si O Si Si O O Si O O O Si Si Si O O Si O O O O O O O O O O Si Si O O Si O O O Hf Hf O O O O Hf Hf O O Hf O O O Hf Hf O Hf O O O O O O Hf Hf Hf O Hf Hf O O O O O O O O O Hf Hf Hf O O O O Hf Hf O O O Hf O O Hf O Hf Hf O Hf O O O O Hf O O O O Ac O O Pm O O O O O Pm Ac Ac O O Ac O Ac Ac O O", "tags": "00011100100010000111001100100010110000110000111000011111110011111011111012211122112222122111112111222211121111111112222122222211112121212212222211111111111111111111", "positions_angstrom": [[5.39, 8.342, 5.917], [2.246, 3.444, 6.001], [2.34, 6.485, 7.985], [1.829, 8.682, 11.634], [7.491, 8.404, 9.478], [5.24, 7.471, 13.11], [1.194, 2.421, 5.283], [0.856, 8.887, 6.499], [7.421, 3.82, 10.024], [4.861, 2.137, 6.615], [2.404, 6.354, 6.356], [0.125, 1.775, 7.608], [9.762, 8.638, 10.278], [1.341, 10.381, 6.062], [5.27, 7.155, 8.232], [6.27, 3.005, 6.627], [5.158, 4.375, 8.476], [1.032, 6.237, 14.383], [1.955, 1.036, 11.117], [1.456, 7.56, 16.445], [3.773, 2.955, 5.708], [7.704, 4.504, 8.511], [9.08, 3.818, 20.63], [9.689, 6.1, 16.411], [3.962, 6.274, 5.987], [1.108, 8.76, 8.097], [2.362, 8.097, 10.237], [6.443, 4.4, 7.48], [5.823, 9.786, 6.53], [7.312, 9.922, 5.942], [3.185, 8.679, 12.545], [1.628, 7.661, 5.761], [0.194, 7.061, 15.541], [8.65, 1.579, 11.579], [0.986, 2.712, 8.588], [5.941, 8.342, 9.088], [6.418, 5.698, 6.488], [5.719, 9.681, 8.159], [1.238, 10.195, 11.58], [9.511, 5.864, 11.248], [4.353, 1.982, 8.166], [0.433, 1.247, 6.105], [5.031, 0.62, 6.057], [8.786, 10.09, 6.494], [9.645, 7.541, 11.522], [3.576, 0.748, 10.968], [5.134, 8.329, 10.523], [1.553, 7.498, 8.998], [9.752, 8.802, 6.231], [9.444, 0.815, 5.642], [1.853, 4.984, 5.666], [3.876, 2.14, 11.801], [0.272, 5.168, 10.287], [6.021, 0.816, 13.243], [8.453, 0.315, 10.596], [2.284, 2.178, 12.329], [4.823, 8.619, 12.077], [4.08, 3.261, 10.665], [0.121, 3.906, 9.235], [8.699, 10.322, 8.11], [8.445, 7.854, 12.528], [6.781, 4.866, 11.036], [4.953, 5.434, 14.97], [0.374, 6.513, 9.41], [1.396, 1.732, 9.813], [2.088, 3.343, 7.6], [1.386, 4.831, 11.362], [8.629, 9.576, 9.562], [4.917, 3.001, 9.287], [6.401, 2.541, 9.774], [7.424, 1.394, 12.672], [5.295, 6.881, 6.63], [6.177, 0.347, 21.053], [7.826, 0.509, 24.713], [7.498, 9.259, 22.9], [4.974, 5.807, 20.495], [9.714, 1.413, 17.541], [0.906, 0.542, 21.134], [10.266, 0.514, 24.662], [4.969, 9.266, 22.703], [1.182, 5.979, 18.89], [2.262, 0.307, 18.189], [1.135, 4.009, 23.188], [2.575, 4.008, 24.715], [5.016, 7.514, 24.662], [8.971, 5.759, 24.288], [8.98, 2.006, 15.745], [7.826, 4.009, 24.717], [2.248, 2.259, 22.9], [0.028, 2.372, 20.607], [7.641, 4.181, 19.212], [7.279, 4.612, 16.952], [9.109, 4.118, 16.087], [6.786, 2.181, 19.0], [2.576, 0.508, 24.714], [8.659, 9.063, 19.909], [3.734, 1.576, 17.584], [3.605, 6.187, 17.186], [7.498, 2.26, 22.901], [3.72, 5.758, 24.289], [3.721, 9.258, 24.288], [6.385, 4.011, 23.19], [6.144, 5.752, 18.862], [10.396, 5.64, 20.5], [10.478, 9.321, 20.588], [2.248, 9.259, 22.9], [3.51, 0.016, 19.915], [8.803, 5.977, 19.353], [1.189, 2.059, 18.876], [1.121, 4.039, 21.02], [3.366, 9.26, 17.321], [6.242, 4.172, 20.931], [3.742, 7.515, 19.86], [3.739, 4.44, 19.651], [4.879, 9.136, 20.544], [1.134, 0.509, 23.189], [8.972, 2.26, 24.29], [10.266, 4.014, 24.659], [10.22, 2.266, 22.704], [6.054, 7.524, 21.092], [7.826, 7.509, 24.714], [1.135, 7.509, 23.186], [8.971, 9.259, 24.289], [2.575, 7.508, 24.712], [10.219, 9.268, 22.703], [10.219, 5.768, 22.703], [7.485, 0.296, 19.504], [0.652, 3.767, 15.821], [9.355, 1.033, 19.609], [5.628, 5.841, 16.821], [2.248, 5.758, 22.9], [2.381, 7.55, 18.291], [6.385, 7.509, 23.188], [0.743, 0.459, 16.789], [6.384, 0.509, 23.188], [9.74, 8.359, 15.273], [7.498, 5.758, 22.902], [10.266, 7.514, 24.659], [0.634, 7.487, 21.077], [3.72, 2.258, 24.29], [4.97, 2.265, 22.706], [5.016, 4.013, 24.661], [5.016, 0.511, 24.66], [4.969, 5.768, 22.705], [0.485, 3.916, 13.327], [4.921, 2.018, 13.011], [9.358, 3.383, 18.06], [3.309, 6.958, 14.737], [8.773, 4.478, 14.141], [8.176, 10.479, 17.451], [6.295, 7.627, 16.477], [9.92, 1.533, 12.577], [6.347, 0.385, 14.753], [5.33, 10.392, 16.851], [8.326, 7.787, 17.805], [7.1, 5.877, 13.047], [5.533, 10.027, 12.428], [6.041, 9.467, 18.856], [4.54, 2.284, 20.245], [8.641, 3.018, 10.812], [9.027, 10.488, 14.472], [2.106, 4.048, 17.707], [0.629, 7.796, 12.224], [1.132, 9.116, 18.933]]}, "structure_after_r2SCAN": {"cell_angstrom": [10.5, 10.5, 30.0], "elements": "O Si O Si O O O Si Si Si Si O O O O O O O Si O O O O O O O O Si Si O O O Si Si Si Si O O O O O Si O Si Si O O Si O O O Si Si Si O O Si O O O O O O O O O O Si Si O O Si O O O Hf Hf O O O O Hf Hf O O Hf O O O Hf Hf O Hf O O O O O O Hf Hf Hf O Hf Hf O O O O O O O O O Hf Hf Hf O O O O Hf Hf O O O Hf O O Hf O Hf Hf O Hf O O O O Hf O O O O Ac O O Pm O O O O O Pm Ac Ac O O Ac O Ac Ac O O", "tags": "00011100100010000111001100100010110000110000111000011111110011111011111012211122112222122111112111222211121111111112222122222211112121212212222211111111111111111111", "positions_angstrom": [[5.39, 8.342, 5.917], [2.246, 3.444, 6.001], [2.34, 6.485, 7.985], [1.964, 8.608, 11.649], [7.509, 8.366, 9.42], [5.395, 7.411, 13.147], [1.194, 2.421, 5.283], [0.856, 8.887, 6.499], [7.474, 3.769, 10.007], [4.861, 2.137, 6.615], [2.404, 6.354, 6.356], [0.125, 1.775, 7.608], [9.782, 8.633, 10.281], [1.341, 10.381, 6.062], [5.27, 7.155, 8.232], [6.27, 3.005, 6.627], [5.158, 4.375, 8.476], [1.591, 6.166, 14.245], [2.08, 0.968, 11.034], [1.984, 7.256, 16.429], [3.773, 2.955, 5.708], [7.704, 4.504, 8.511], [9.812, 3.424, 20.438], [10.195, 5.874, 16.256], [3.962, 6.274, 5.987], [1.108, 8.76, 8.097], [2.412, 7.993, 10.236], [6.443, 4.4, 7.48], [5.823, 9.786, 6.53], [7.312, 9.922, 5.942], [3.32, 8.623, 12.54], [1.628, 7.661, 5.761], [0.725, 6.88, 15.457], [8.75, 1.538, 11.517], [0.986, 2.712, 8.588], [5.941, 8.342, 9.088], [6.418, 5.698, 6.488], [5.719, 9.681, 8.159], [1.387, 10.116, 11.489], [9.61, 5.893, 11.253], [4.353, 1.982, 8.166], [0.433, 1.247, 6.105], [5.031, 0.62, 6.057], [8.786, 10.09, 6.494], [9.728, 7.556, 11.537], [3.704, 0.672, 10.849], [5.175, 8.274, 10.526], [1.553, 7.498, 8.998], [9.752, 8.802, 6.231], [9.444, 0.815, 5.642], [1.853, 4.984, 5.666], [4.037, 1.99, 11.779], [0.314, 5.222, 10.204], [6.213, 0.696, 13.226], [8.42, 0.265, 10.573], [2.446, 2.036, 12.294], [4.946, 8.539, 12.099], [4.208, 3.19, 10.716], [0.121, 3.906, 9.235], [8.699, 10.322, 8.11], [8.596, 7.936, 12.602], [6.868, 4.781, 11.062], [5.494, 5.166, 14.862], [0.306, 6.543, 9.286], [1.477, 1.736, 9.787], [2.088, 3.343, 7.6], [1.543, 4.933, 11.144], [8.634, 9.543, 9.548], [4.959, 2.987, 9.284], [6.454, 2.503, 9.697], [7.556, 1.374, 12.641], [5.295, 6.881, 6.63], [6.871, -0.0, 20.941], [8.499, 0.15, 24.603], [8.171, 8.9, 22.79], [5.647, 5.48, 20.352], [10.19, 1.079, 17.289], [1.55, 0.148, 21.042], [10.94, 0.154, 24.552], [5.642, 8.906, 22.593], [1.81, 5.584, 18.79], [2.978, -0.044, 18.13], [1.809, 3.65, 23.078], [3.248, 3.648, 24.605], [5.689, 7.154, 24.552], [9.645, 5.4, 24.178], [9.51, 1.726, 15.527], [8.499, 3.65, 24.607], [2.922, 1.9, 22.791], [0.8, 1.984, 20.466], [8.302, 3.859, 19.131], [7.851, 4.255, 16.922], [9.64, 3.854, 15.943], [7.532, 1.877, 18.914], [3.249, 0.149, 24.604], [9.322, 8.762, 19.813], [4.549, 1.046, 17.491], [4.144, 5.834, 17.056], [8.171, 1.901, 22.791], [4.394, 5.399, 24.18], [4.394, 8.898, 24.178], [7.059, 3.651, 23.08], [6.831, 5.568, 18.743], [11.062, 5.263, 20.406], [11.147, 8.947, 20.473], [2.921, 8.9, 22.79], [4.18, -0.39, 19.86], [9.466, 5.627, 19.273], [2.315, 1.778, 19.078], [1.789, 3.705, 20.963], [3.993, 8.817, 17.166], [6.937, 3.862, 20.796], [4.414, 7.165, 19.76], [4.483, 4.136, 19.405], [5.574, 8.781, 20.443], [1.808, 0.15, 23.079], [9.645, 1.9, 24.18], [10.94, 3.655, 24.549], [10.894, 1.907, 22.594], [6.737, 7.171, 21.002], [8.5, 7.15, 24.604], [1.809, 7.15, 23.076], [9.644, 8.9, 24.179], [3.249, 7.148, 24.603], [10.893, 8.909, 22.593], [10.892, 5.408, 22.593], [8.166, -0.019, 19.379], [1.159, 3.621, 15.546], [10.09, 0.712, 19.386], [6.16, 5.477, 16.734], [2.921, 5.398, 22.79], [2.991, 7.173, 18.241], [7.058, 7.15, 23.079], [1.45, 0.405, 16.845], [7.058, 0.149, 23.078], [10.31, 8.211, 15.216], [8.172, 5.399, 22.792], [10.94, 7.155, 24.549], [1.32, 7.123, 20.963], [4.394, 1.899, 24.18], [5.644, 1.905, 22.596], [5.689, 3.654, 24.551], [5.69, 0.151, 24.551], [5.642, 5.408, 22.595], [0.815, 3.861, 13.133], [5.042, 1.844, 13.023], [10.133, 3.027, 17.855], [3.782, 6.758, 14.84], [9.126, 4.325, 14.071], [8.668, 10.144, 17.295], [6.771, 7.27, 16.343], [10.088, 1.43, 12.387], [6.641, 0.156, 14.674], [5.951, 9.89, 16.752], [8.803, 7.411, 17.773], [7.318, 5.734, 13.12], [5.693, 9.943, 12.37], [6.729, 9.108, 18.768], [5.16, 1.934, 20.085], [8.715, 2.952, 10.722], [9.28, 10.129, 14.165], [2.609, 3.652, 17.524], [0.704, 7.81, 12.239], [1.822, 8.78, 18.844]]}, "notes_on_the_results": {"known_limit": "Where our DFT code holds a lanthanide's 4f shell in the core, it uses pslibrary's PAW files with an added f projector. That projector was set by agreement with VASP, so a repeat in VASP isn't wholly independent. "}, "run_times": ["melt and quench of 2 cells with the learned potential PET-MAD, 64 runs (164 atoms): 2,032 to 6,404 s each on 4 vCPUs (AMD EPYC, Intel Xeon).", "r²SCAN relaxation in our DFT code, 127 runs (164 atoms): 385 to 2,608 s each on 16 vCPUs (AMD EPYC, Intel Xeon).", "HSE06 single point in our DFT code, 4 runs (164 atoms): 927 to 1,540 s each on 16 vCPUs (AMD EPYC)."]}